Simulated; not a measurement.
{"material": "amorphous SiO₂/largely crystalline HfO₂ with an oxide layer of 75% Sn and 25% La", "family": "dipole layers between amorphous silica and largely crystalline hafnia", "design": {"dopant": "Sn", "codopant": "La", "share": 25}, "added_cations_1e14_per_cm2": {"La": 1.81, "Sn": 5.44}, "method": "Learned potentials made this structure. NEP89 quenched the two films, and PET-MAD relaxed them, and then, with every mass set to 25 u, melted the middle of the stack at 5000 K, held it at 3200 K for 4.5 ps, cooled it to 1400 K in 9 ps and then to 100 K, and relaxed it. r²SCAN at 500 eV (PAW, Γ point, dipole correction) then relaxed it for up to 12 steps, towards 0.12 eV/Å. Atoms tagged 0 stayed where the potentials put them, and those tagged 2 moved as one body. The undoped stacks' and crystalline oxides' values were calculated beforehand in the DFT code, with the same PAW files. A threshold shift is the vacuum step of a blank, which is the same stack with a layer of HfO₂, less this stack's.", "check_against_measurements": "This method missed its check: for six elements, differences between mean shifts were 0.32 V off, where 0.25 was allowed and predicting no change gives 0.44. That supports a large change's direction, and not its size. The other quantities are unchecked. No measured shift was compared for Sn.", "limits": "There is no silicon channel, gate metal or fixed charge, and the layer was put at the interface by hand. The potentials have no explicit long-range electrostatics. PET-MAD's energies favour large dipoles more than r²SCAN's do, so it probably exaggerates differences between layers. The slab's free faces can set its gap. The melt's height is fixed by an assumed volume for each oxide, which the added thickness mostly repeats.", "note": "This is one small glass. Its step scatters from glass to glass by 0.6 to 1.2 V, depending on the layer, so only the mean of many is a prediction. A state's shares are as the DFT code divides it among the atoms, and another division would give other shares.", "zero_of_the_shifts": "The blank only adds HfO₂ to HfO₂, which should shift nothing, yet its vacuum step lies 0.26 ± 0.05 V from that of the stack with no layer, for an unknown cause. So the zero of these shifts is unsure by about that much, and those from the blank were mostly more negative than the measured ones. This layer's mean shift is negative from the blank and positive from the stack with no layer, so the calculation doesn't show which way it moves a threshold.", "threshold_shift_of_all_cells_V": {"mean": -0.218, "standard_error": 0.074, "cells": 124, "mean_from_the_stack_with_no_layer": 0.048}, "r2SCAN": {"vacuum_step_hafnia_less_silica_eV": -0.507, "slab_gap_eV": 2.253, "highest_filled_state_shares": {"O": 0.95, "Si": 0.0, "Hf": 0.04, "Sn": 0.0, "La": 0.0}, "lowest_empty_state_shares": {"O": 0.61, "Si": 0.03, "Hf": 0.03, "Sn": 0.32, "La": 0.01}, "threshold_shift_V": -0.52, "largest_force_left_eV_per_angstrom": 0.059, "dopants": {"La": {"effective_coordination_number": 4.9, "oxygen_bond_angstrom": 2.369, "share_of_its_oxygens_on_Si": 0.08, "share_of_its_oxygens_on_Hf": 0.75}, "Sn": {"effective_coordination_number": 4.43, "oxygen_bond_angstrom": 1.983, "share_of_its_oxygens_on_Si": 0.33, "share_of_its_oxygens_on_Hf": 0.43}}, "Si_O_Si_bridges": 43, "oxygens_on_one_Si": 10, "O_O_bonds": 0}, "structure_from_the_learned_potentials": {"cell_angstrom": [10.5, 10.5, 30.0], "elements": "O Si O Si O O O O O O Si O Si O O O O Si O Si O O O Si O O Si O O O O Si Si Si O O Si O Si O O O O O O O Si Si Si O Si O Si Si O Si O O O O Si O Si Si O O O O O O Si O O Hf O O O O O O O Hf O O Hf O O Hf Hf Hf Hf O O O O O Hf O O O O O Hf O Hf Hf Hf O Hf O Hf Hf O O O Hf O Hf Hf O O O O Hf O O O O O O Hf O O Hf O O Hf O O Hf Hf O O O O Sn O O O Sn Sn O La O O Sn Sn O O O O O O Sn O La O", "tags": "10001100010110110101101110011001111100011100111000100111100001000000010011211212221112221112221121211221212112211211211221221222211222112112221111111111111111111111111", "positions_angstrom": [[1.217, 3.296, 10.381], [8.499, 0.38, 6.715], [6.005, 5.307, 8.307], [9.253, 5.872, 7.25], [7.6, 2.272, 12.404], [6.884, 3.481, 10.214], [2.183, 1.842, 8.495], [8.112, 10.235, 8.158], [0.698, 2.908, 6.575], [6.218, 8.96, 9.557], [9.8, 2.844, 7.422], [9.838, 8.821, 10.162], [0.967, 1.91, 9.587], [5.594, 0.103, 7.688], [2.67, 5.412, 11.364], [2.542, 9.194, 15.507], [1.512, 9.627, 8.164], [6.321, 7.952, 10.812], [10.091, 1.973, 8.759], [9.241, 7.31, 10.076], [4.473, 4.346, 10.09], [7.318, 10.379, 5.703], [6.845, 0.903, 10.113], [4.308, 5.513, 11.214], [4.759, 7.763, 20.043], [7.854, 5.862, 6.417], [1.434, 7.113, 6.4], [9.199, 10.328, 12.219], [2.79, 8.497, 10.124], [1.994, 0.681, 6.135], [9.397, 4.352, 7.788], [10.389, 9.909, 11.235], [3.768, 1.525, 12.349], [1.896, 3.986, 11.659], [0.531, 6.955, 13.628], [3.416, 8.334, 12.676], [5.011, 2.874, 6.5], [5.503, 6.865, 6.199], [4.252, 7.87, 6.207], [6.306, 8.806, 12.206], [1.137, 9.249, 12.083], [0.656, 0.672, 10.572], [9.069, 6.907, 8.513], [4.816, 9.271, 5.491], [7.768, 7.203, 10.753], [5.098, 6.865, 10.762], [7.328, 2.304, 14.047], [2.5, 8.381, 8.556], [2.096, 2.129, 6.891], [8.59, 2.023, 6.692], [2.691, 9.25, 11.55], [5.71, 4.23, 5.919], [5.738, 3.947, 9.183], [10.407, 5.884, 12.539], [10.248, 6.392, 11.0], [6.642, 2.154, 11.121], [0.717, 4.48, 12.667], [1.685, 7.072, 8.02], [0.053, 6.23, 6.282], [9.991, 10.393, 6.409], [1.025, 9.971, 6.634], [6.045, 3.249, 14.431], [6.66, 10.376, 8.87], [6.28, 5.552, 6.706], [3.852, 8.416, 7.674], [5.303, 1.534, 5.618], [3.381, 3.003, 6.466], [5.571, 2.79, 8.044], [1.128, 8.597, 5.806], [2.785, 2.834, 12.38], [5.718, 0.02, 6.065], [2.946, 6.941, 5.715], [1.137, 2.558, 20.534], [1.112, 9.164, 19.216], [6.434, 9.204, 22.689], [2.45, 7.668, 18.384], [4.337, 4.368, 16.537], [6.432, 3.957, 22.69], [9.933, 8.039, 18.816], [8.185, 3.631, 24.501], [8.184, 8.883, 24.502], [4.682, 5.072, 22.984], [4.84, 5.128, 12.68], [1.115, 0.02, 20.835], [9.934, 1.415, 20.319], [9.933, 9.205, 22.685], [1.191, 1.189, 24.448], [8.183, 10.32, 22.975], [1.209, 4.077, 19.119], [2.868, 1.329, 20.269], [8.197, 3.986, 19.191], [9.936, 1.231, 22.494], [4.685, 1.189, 24.448], [2.93, 3.958, 22.691], [6.613, 0.093, 18.884], [8.273, 0.025, 20.847], [4.684, 10.319, 22.976], [4.655, 0.134, 20.839], [1.181, 3.629, 24.509], [1.236, 7.811, 20.675], [4.746, 7.107, 17.126], [6.433, 6.482, 22.499], [2.933, 7.735, 24.08], [8.123, 5.25, 20.868], [2.933, 2.482, 24.076], [4.545, 2.861, 17.917], [9.934, 2.485, 24.076], [8.001, 7.794, 20.43], [4.96, 4.863, 14.602], [1.179, 8.882, 24.503], [1.183, 5.07, 22.983], [9.895, 6.687, 20.364], [7.077, 8.414, 17.719], [2.936, 1.235, 22.488], [8.176, 2.541, 20.56], [3.014, 6.622, 20.364], [4.679, 3.629, 24.504], [6.315, 6.542, 20.465], [8.275, 9.327, 19.128], [9.936, 3.954, 22.689], [8.176, 1.192, 24.446], [1.228, 5.311, 20.801], [1.189, 6.442, 24.452], [1.182, 10.321, 22.975], [1.371, 1.706, 15.528], [2.938, 6.485, 22.496], [2.932, 9.21, 22.694], [9.933, 6.481, 22.498], [8.185, 6.441, 24.454], [9.886, 5.242, 19.008], [6.352, 1.409, 20.32], [6.432, 1.232, 22.49], [4.684, 8.879, 24.502], [6.434, 7.733, 24.08], [3.078, 5.154, 18.967], [8.605, 2.813, 14.847], [9.934, 7.737, 24.078], [4.6, 2.446, 19.952], [6.568, 2.873, 18.494], [6.431, 2.484, 24.074], [8.185, 5.071, 22.981], [4.684, 6.438, 24.458], [8.493, 5.906, 16.411], [2.592, 2.61, 18.478], [3.954, 0.997, 13.846], [7.648, 9.765, 13.256], [4.704, 5.391, 20.952], [3.136, 6.193, 15.012], [3.256, 0.264, 11.443], [3.003, 6.023, 17.127], [2.974, 0.672, 15.507], [1.34, 4.856, 17.043], [4.695, 9.311, 18.277], [9.884, 2.834, 18.537], [9.968, 0.034, 18.814], [2.284, 7.764, 14.155], [6.681, 6.62, 17.068], [2.69, 10.41, 18.812], [6.77, 5.546, 18.718], [5.133, 2.031, 11.678], [6.985, 0.715, 14.347], [4.378, 1.138, 16.84], [8.34, 8.496, 14.56], [8.303, 6.572, 14.586], [6.32, 6.259, 14.977], [10.412, 3.227, 16.083], [8.907, 5.55, 13.087]]}, "structure_after_r2SCAN": {"cell_angstrom": [10.5, 10.5, 30.0], "elements": "O Si O Si O O O O O O Si O Si O O O O Si O Si O O O Si O O Si O O O O Si Si Si O O Si O Si O O O O O O O Si Si Si O Si O Si Si O Si O O O O Si O Si Si O O O O O O Si O O Hf O O O O O O O Hf O O Hf O O Hf Hf Hf Hf O O O O O Hf O O O O O Hf O Hf Hf Hf O Hf O Hf Hf O O O Hf O Hf Hf O O O O Hf O O O O O O Hf O O Hf O O Hf O O Hf Hf O O O O Sn O O O Sn Sn O La O O Sn Sn O O O O O O Sn O La O", "tags": "10001100010110110101101110011001111100011100111000100111100001000000010011211212221112221112221121211221212112211211211221221222211222112112221111111111111111111111111", "positions_angstrom": [[1.262, 3.26, 10.386], [8.499, 0.38, 6.715], [6.005, 5.307, 8.307], [9.253, 5.872, 7.25], [7.621, 2.15, 12.366], [6.85, 3.47, 10.243], [2.183, 1.842, 8.495], [8.112, 10.235, 8.158], [0.698, 2.908, 6.575], [6.23, 8.945, 9.545], [9.8, 2.844, 7.422], [9.864, 8.799, 10.147], [0.968, 1.89, 9.591], [5.594, 0.103, 7.688], [2.697, 5.361, 11.424], [2.756, 8.861, 15.535], [1.512, 9.627, 8.164], [6.324, 7.932, 10.801], [10.091, 1.973, 8.759], [9.256, 7.294, 10.08], [4.449, 4.337, 10.056], [7.318, 10.379, 5.703], [6.811, 0.904, 10.089], [4.331, 5.468, 11.226], [4.614, 7.195, 20.003], [7.854, 5.862, 6.417], [1.434, 7.113, 6.4], [9.232, 10.242, 12.25], [2.808, 8.468, 10.118], [1.994, 0.681, 6.135], [9.397, 4.352, 7.788], [10.416, 9.872, 11.237], [3.772, 1.446, 12.41], [1.916, 3.931, 11.689], [0.553, 6.88, 13.599], [3.406, 8.193, 12.668], [5.011, 2.874, 6.5], [5.503, 6.865, 6.199], [4.252, 7.87, 6.207], [6.289, 8.79, 12.189], [1.148, 9.195, 12.067], [0.655, 0.655, 10.575], [9.069, 6.907, 8.513], [4.816, 9.271, 5.491], [7.783, 7.204, 10.756], [5.117, 6.825, 10.769], [7.373, 2.142, 14.001], [2.5, 8.381, 8.556], [2.096, 2.129, 6.891], [8.59, 2.023, 6.692], [2.701, 9.165, 11.577], [5.71, 4.23, 5.919], [5.738, 3.947, 9.183], [10.396, 5.826, 12.522], [10.252, 6.355, 10.983], [6.612, 2.121, 11.127], [0.698, 4.419, 12.636], [1.685, 7.072, 8.02], [0.053, 6.23, 6.282], [9.991, 10.393, 6.409], [1.025, 9.971, 6.634], [6.057, 3.023, 14.372], [6.66, 10.376, 8.87], [6.28, 5.552, 6.706], [3.852, 8.416, 7.674], [5.303, 1.534, 5.618], [3.381, 3.003, 6.466], [5.571, 2.79, 8.044], [1.128, 8.597, 5.806], [2.785, 2.769, 12.433], [5.718, 0.02, 6.065], [2.946, 6.941, 5.715], [0.983, 1.998, 20.53], [0.97, 8.581, 19.186], [6.29, 8.622, 22.652], [2.274, 7.028, 18.352], [4.22, 3.923, 16.438], [6.287, 3.375, 22.654], [9.786, 7.476, 18.798], [8.04, 3.049, 24.464], [8.039, 8.3, 24.465], [4.537, 4.49, 22.947], [4.898, 5.02, 12.654], [0.974, -0.556, 20.794], [9.788, 0.84, 20.302], [9.788, 8.623, 22.649], [1.046, 0.607, 24.412], [8.038, 9.738, 22.939], [1.066, 3.496, 19.124], [2.714, 0.736, 20.242], [8.055, 3.421, 19.196], [9.791, 0.649, 22.458], [4.54, 0.607, 24.411], [2.786, 3.376, 22.654], [6.485, -0.425, 18.87], [8.148, -0.547, 20.815], [4.54, 9.737, 22.94], [4.501, -0.426, 20.765], [1.037, 3.047, 24.472], [1.106, 7.235, 20.643], [4.621, 6.587, 17.129], [6.289, 5.899, 22.462], [2.788, 7.153, 24.044], [7.971, 4.687, 20.829], [2.788, 1.9, 24.039], [4.335, 2.559, 18.045], [9.789, 1.903, 24.04], [7.851, 7.23, 20.379], [4.892, 4.554, 14.554], [1.034, 8.3, 24.466], [1.038, 4.488, 22.946], [9.749, 6.136, 20.333], [6.945, 7.931, 17.665], [2.791, 0.653, 22.452], [8.039, 1.974, 20.545], [2.9, 6.014, 20.323], [4.534, 3.047, 24.468], [6.174, 5.993, 20.44], [8.139, 8.79, 19.103], [9.792, 3.372, 22.653], [8.031, 0.61, 24.409], [1.148, 4.736, 20.741], [1.045, 5.86, 24.416], [1.037, 9.739, 22.939], [1.27, 1.1, 15.381], [2.793, 5.903, 22.46], [2.787, 8.628, 22.657], [9.788, 5.899, 22.462], [8.04, 5.859, 24.417], [9.76, 4.679, 18.994], [6.176, 0.89, 20.295], [6.287, 0.65, 22.453], [4.54, 8.297, 24.465], [6.29, 7.151, 24.044], [3.051, 4.497, 18.876], [8.632, 2.741, 14.763], [9.789, 7.155, 24.041], [4.393, 1.936, 20.02], [6.362, 2.37, 18.58], [6.287, 1.902, 24.037], [8.04, 4.489, 22.944], [4.539, 5.856, 24.421], [8.432, 5.596, 16.422], [2.399, 2.008, 18.456], [3.961, 0.936, 13.914], [7.711, 9.578, 13.27], [4.567, 4.818, 20.903], [3.048, 5.831, 14.956], [3.28, 0.177, 11.507], [2.883, 5.493, 17.072], [3.014, 0.362, 15.537], [1.244, 4.293, 16.998], [4.576, 8.808, 18.251], [9.748, 2.269, 18.532], [9.833, -0.526, 18.777], [2.355, 7.502, 14.161], [6.56, 6.127, 17.07], [2.541, 9.822, 18.759], [6.63, 4.994, 18.67], [5.115, 1.986, 11.71], [7.11, 0.555, 14.353], [4.32, 0.828, 16.925], [8.308, 8.23, 14.524], [8.238, 6.301, 14.632], [6.256, 5.938, 14.974], [10.38, 2.61, 16.138], [8.885, 5.505, 13.026]]}, "run_times": ["melt and quench of 2 cells with the learned potential PET-MAD, 64 runs (167 atoms): 2,199 to 6,487 s each on 4 vCPUs (AMD EPYC, Intel Xeon).", "r²SCAN relaxation, 127 runs (167 atoms): 126 to 1,233 s each on 16 vCPUs (AMD EPYC, Intel Xeon).", "HSE06 single point, 4 runs (167 atoms): 661 to 1,401 s each on 16 vCPUs (AMD EPYC, Intel Xeon)."]}